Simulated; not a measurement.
{"formula": "AgC3N2H6S", "space_group": "P-1", "property": "point defect", "of": {"defect": "O on N's site", "site": ["N", "2i", 0.3988, 0.2592, 0.9345]}, "method": {"name": "r²SCAN+rVV10 supercell at one k-point, searched from several starting structures in PBEsol, corrected for its size, and set against HSE06's band edges", "program": "VASP 6.6.1, with our DFT code for the band edges and the permittivity, and pydefect 0.10.1 for the correction"}, "notes": ["Charges from +1 to −1 were calculated, in a supercell of 104 atoms whose images lie 9.8 Å apart. There, at one mean-value k-point, away from Γ, VASP relaxed twelve defect structures with PBEsol, and then, with r²SCAN+rVV10, the best at each charge that the defect held. A relaxation stops, often at its first step in the second functional, once it is predicted to gain under 4 meV more in the first or 8 meV in the second, and that gain is counted. One that runs out of steps may have up to 50 meV left. The size correction (after Kumagai and Oba) uses a static permittivity of 3.7 to 5.5 by axis. Of two sites it is on the one that is lowest at a charge of +1, by 0.75 eV in PBEsol. Its other charges were started only there, and on another site its levels may differ.", "The remaining notes are on the crystal's structure and ground state.", "r²SCAN+rVV10 puts Cu's and Ag's filled d levels too high, so such a compound's gap is typically 0.6 to 1.1 eV too narrow, and can close."], "caution": "Some of these results are doubtful; see the notes after them.", "values": {"host_band_gap_eV": 4.41, "stable_charges": [1, -1], "further_charges_may_be_stable": true, "transition_levels": [{"charges": "+1/-1", "above_valence_band_eV": 2.24, "below_conduction_band_eV": 2.17}], "formation_energy_with_fermi_level_at_valence_band_top_eV": {"+1": -0.43, "0": 1.82, "-1": 4.04}, "formation_energy_with_fermi_level_in_mid_gap_eV": 1.77, "growth_for_these_energies": {"chemical_potentials_from_elements_at_0_K_eV": {"O": -2.55, "N": -0.13}, "in_equilibrium_with": ["the phases into which the crystal would decompose, in its place", "elemental Ag", "elemental C", "solid Ag₂S from the Materials Project", "solid C₃H₆N₆", "solid (NH₄)₂S from OQMD", "solid NH₄CH₂O₂N from the Materials Project"]}, "capture_of_a_carrier": {"charge_before": -1, "captures": "hole", "zero_phonon_line_eV": 2.23, "relaxation_energy_eV": 0.88, "mean_phonon_energy_meV": null, "huang_rhys_factor": null, "classical_barrier_to_nonradiative_capture_eV": null, "emission_peak_if_radiative_eV": 1.34, "emission_width_at_300_K_eV": 0.57}}, "structure": {"cell": {"a": 5.909, "b": 6.994, "c": 7.371, "alpha": 73.72, "beta": 70.31, "gamma": 81.85}, "sites": [["Ag", "2i", 0.0287, 0.1491, 0.1051], ["C", "2i", 0.3915, 0.7541, 0.1337], ["C", "2i", 0.4621, 0.0629, 0.4116], ["C", "2i", 0.4997, 0.7169, 0.6337], ["N", "2i", 0.2424, 0.6766, 0.6912], ["N", "2i", 0.3988, 0.2592, 0.9345], ["H", "2i", 0.1904, 0.7002, 0.5679], ["H", "2i", 0.2215, 0.5295, 0.7613], ["H", "2i", 0.2708, 0.0466, 0.4383], ["H", "2i", 0.3956, 0.3421, 0.4953], ["H", "2i", 0.4381, 0.9907, 0.7216], ["H", "2i", 0.4358, 0.3632, 0.242], ["S", "2i", 0.0977, 0.7668, 0.2354]], "relaxed_in": "r²SCAN+rVV10", "starting_structure": "a measured one from the Crystallography Open Database"}, "ground_state": {"method": "r²SCAN+rVV10", "program": "our DFT code", "energy_above_hull_meV_per_atom": 168, "magnetic_order": "none"}, "notes_on_the_results": {"notes": ["Aligned by the mean electrostatic potential, HSE06's valence-band top lies 0.56 eV below r²SCAN+rVV10's, and its conduction-band bottom 0.43 eV above r²SCAN+rVV10's, whose gap is 3.42 eV with the supercell's settings. Unless it is said below, a deep level stays put while those edges move, so its depth changes by that edge's shift.", "The level (+1/−1) takes more than one electron at once, but there the charge 0 lies 0.01 eV higher, so near that a negative U isn't shown.", "At a charge of +1, it has 1 C at 1.17 Å, where N had 1 C at 1.17 Å, and one Ag atom has moved 0.9 Å away from the defect's site. At a charge of −1, it has 1 C at 1.23 Å, where N had 1 C at 1.17 Å, and lies 1.5 Å off the site, and one Ag atom has moved 1.1 Å towards the defect's site.", "By these energies the crystal can't form from H₂ and N₂ at 1000 K and 1 bar (−0.71 eV for H and −1.03 eV for N), so, of the growths that its competing phases allow, the one that needs the least of those gases is taken, whether or not it is the best. These energies put the crystal 168 meV per atom above its competing phases of other formulas, so it is taken as level with them, which narrows the chemical potentials' range or fixes them.", "At a charge of −1 the defect can capture a hole from the valence-band top, which frees 2.23 eV. The atoms then rearrange, by 18.9 amu^½ Å in mass-weighted distance, and give 0.88 eV to phonons, so the emission peaks at 1.34 eV. Of that relaxation, 0.16 eV is the correction for the cell's size, mostly for the ions' polarisation beyond it. The motion and its forces are only those within the cell. An atom moves by 1.5 Å or more, so that distance is too long if a like site lies nearer. By the forces that set off that motion, the phonons' mean energy is 50 meV, and so the Huang–Rhys factor is 18. That makes the band 0.49 eV wide at half its height in the cold, and 0.57 eV at 300 K. The two states' parabolas cross 0.51 eV up, which is the classical barrier to capture without light. Any error in HSE06's gap passes into these energies. This capture is at the level (0/−1), 2.23 eV above the valence-band top and 2.18 eV below the conduction-band bottom. That isn't among the levels above, since the state at a charge of 0 misses being stable by 0.01 eV where it comes nearest. In that state, with one unpaired electron and 73% of the atoms' spin on one C and one O, it has 1 C at 1.21 Å, where N had 1 C at 1.17 Å, and lies 0.3 Å off the site. One pair of parabolas doesn't describe so long a move, so the phonons' energy, the Huang–Rhys factor and the barrier can't be trusted. The hole is taken from its band's edge, though by this method it first traps itself in this crystal, by perhaps 0.28 eV, which would lower the zero-phonon line by as much. In our tests in GaN, this method's emission peaks were 0.15 to 0.9 eV too low.", "With the Fermi level less than 0.43 eV above the valence-band top, or less than 0.37 eV below the conduction-band bottom, its energy is below zero, so it would form until it had pushed the Fermi level back. No growth is in equilibrium with so unstable a crystal. Its own atoms' chemical potentials are on average 0.17 eV higher than those that are used, and one element's may be many times that, which would shift the formation energies, but not the levels.", "Only the nearest neighbours are listed, so longer bonds may be left out. HSE06 often makes so wide a gap too narrow, by a few tenths of an eV or, in the widest, by over 2 eV, so levels may lie further from one edge or both than is given, and one just inside the true gap may be missed. The edges' error also passes into the formation energies of charged states, and of those with a shallow or localised carrier.", "The remaining notes are on the crystal's structure and ground state.", "Its volume ends 6% smaller than in the measured structure from which it began. The calculation leaves out thermal and zero-point expansion."], "on_the_method": {"known_error": "Twenty donors' levels were 0.15 eV from measured ones on average, but the seven deeper than 0.1 eV were 0.4 off and the worst 1.4; formation energies were 0.5 eV off for Schottky and Frenkel pairs, nearly all in halides, and a like calculation of neutral oxygen vacancies was 0.8 eV off."}}, "run_times": {"this_property": ["Our DFT code, r²SCAN single point (26 atoms, 36 k-points): 14 s on 4 vCPUs (AMD EPYC).", "Our DFT code, r²SCAN single point (26 atoms, 175 k-points): 17 s on 16 vCPUs (AMD EPYC).", "Our DFT code, r²SCAN single point with band energies, 2 runs (26 atoms, 36 k-points): 8 s (bands at 156 k-points) and 10 s (bands at 59 k-points) on 16 vCPUs (AMD EPYC).", "Our DFT code, HSE06 single point with band energies (26 atoms, 24 k-points, bands at 2 k-points): 87 s on 16 vCPUs (AMD EPYC).", "Our DFT code, r²SCAN single point with band energies (26 atoms, 75 k-points, bands at 4 k-points): 8 s on 16 vCPUs (AMD EPYC).", "Our DFT code, r²SCAN DFPT Γ-point phonons, permittivity and Born charges with their ground state (26 atoms, 36 k-points, further k-points of its own for the field's response): 53 s on 16 vCPUs (AMD EPYC).", "pydefect, finite-size charge corrections, 14 runs: 2 to 3 s each on 4 vCPUs, summing to 33 s.", "Its runs, timed or not, include those on the perfect crystal, and any on an element, but not those behind its hull of competing phases."]}}